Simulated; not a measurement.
{"formula": "BaZrN2", "space_group": "P4/nmm", "property": "large polarons", "method": {"name": "r²SCAN, by Fröhlich's model and Feynman's solution of it, from the band masses, the Born charges and the vibrations at Γ", "program": "dft", "known_error": "In our tests on six simple semiconductors and halides, the electrons' coupling lay within 20% of the value that follows from measurements in five (listed by Devreese, arXiv:cond-mat/0004497) and was half of it in CuCl (whose measured phonon we took from memory), and holes, edges of d or f bands and compounds of Pb, Bi or Po weren't tested."}, "notes": ["Masses are in electron masses, at the polar phonons' energy from each band edge, and α is the Fröhlich coupling. The model leaves out short-range forces, which can trap a carrier whatever its α.", "The remaining notes are on the crystal's structure and ground state.", "The gap in r²SCAN is typically 20 to 30% too narrow, by our tests."], "caution": "Some of these results are doubtful; see the notes after them.", "structure": {"origin_choice": 2, "cell": {"a": 4.17, "c": 8.401}, "sites": [["Ba", "2c", 0.25, 0.25, 0.3481], ["Zr", "2c", 0.25, 0.25, 0.9124], ["N", "2a", 0.75, 0.25, 0], ["N", "2c", 0.25, 0.25, 0.6754]], "relaxed_in": "r²SCAN", "starting_structure": "a calculated one from the Materials Project"}, "values": {"electron_frohlich_coupling": 1.37, "electron_polaron_binding_meV": 67, "electron_polaron_mass_m_e": 0.52, "hole_frohlich_coupling": 1.8, "hole_polaron_binding_meV": 89, "hole_polaron_mass_m_e": 1.0, "mean_longitudinal_polar_phonon_meV": 49}, "ground_state": {"method": "r²SCAN", "program": "dft", "energy_above_hull_meV_per_atom": 0, "magnetic_order": "none"}, "notes_on_the_results": {"notes": ["ε∞ is 6.78 and ε₀ is 30.0, and 1/ε∞ − 1/ε₀, as a mean over directions, is 0.114. The longitudinal polar modes that screen most lie between 15 and 89 meV. One mean stands for them only roughly.", "Electrons, at Γ: the conductivity mass is 0.36, and α uses ⟨√m⟩² = 0.47. Summed over the polar modes, α is 1.37, and with a mean phonon of 48 meV the length √(ħ/2mω) is 13.0 Å. The polaron is bound by 66.7 meV, and its mass is 0.52. With the band's anisotropy, the coupling is taken to add to the polaron's mass as α = 2.00 would in a round band. By direction and band, the masses run from about 0.22 to 6.0 or more, so one mass stands for them only roughly.", "Holes, at Z: the conductivity mass is 0.63, and α uses ⟨√m⟩² = 0.80, over 2 bands. Summed over the polar modes, α is 1.80, and with a mean phonon of 48 meV the length √(ħ/2mω) is 9.9 Å. The polaron is bound by 88.7 meV, and its mass is 1.0. With the band's anisotropy, the coupling is taken to add to the polaron's mass as α = 2.42 would in a round band. The bands' mixing, which is left out, would make the polaron heavier. By direction and band, the masses run from about 0.23 to 4.0 or more, so one mass stands for them only roughly. Another valley, 0.13 eV further from the gap, is left out.", "With so narrow a calculated gap, ε∞ and a light band's mass can be far off, and the polarons' values with them.", "The remaining notes are on the crystal's structure and ground state.", "Learned potentials relaxed some other structures of this formula and put them higher, and DFT didn't calculate them, so one may still be lower."]}, "run_times": {"this_property": ["r²SCAN DFPT Γ-point phonons, permittivity and Born charges with their ground state (8 atoms, 144 k-points, 640-point k-mesh for the field's response in a reduced basis): 2.7 min on 16 vCPUs (AMD EPYC).", "r²SCAN single point with band energies, 5 runs (8 atoms, 64 k-points): from 3 s (bands at 3 k-points) to 7 s (bands at 49 k-points) on 4 vCPUs (Intel Xeon), summing to 25 s.", "Together these used 45 vCPU-minutes."]}}